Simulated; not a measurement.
{"series": "Adatoms on monolayer WS₂ under 1.5% of biaxial tension", "what_changes": "the adatom", "about": "These values are gathered from the members' own records, and the series may have further members that aren't given here. A pair of members is compared in the methods that have both. The methods disagree on it if two put it in opposite orders, each by more than any stated margin, and it's otherwise too close to tell if one is within that margin. Signs are counted likewise. A percentage is null where the mean size is within the margin. Agreement between methods doesn't show that they're right.", "quantities": [{"quantity": "barrier for hopping, in the easiest direction, in eV", "methods_and_checks": ["Plane-wave PAW in the DFT code. Sites and paths were searched on a learned potential that was corrected to each member's first method, and were converged in every semilocal one, while any hybrid's values are single points. A barrier for hopping is the highest saddle on the lowest route that was found from the adatom's lowest site to a copy of it, less that site's energy. On flat faces, mostly of metals, r²SCAN+rVV10's barriers have a median error of 26% against 87 measurements, which misses our mark of 20%. Only 9 of them weren't on metals."], "members": [{"member": "Al", "note": "Its own record lists a doubt.", "r²SCAN+rVV10": 0.255, "rev-vdW-DF2": 0.181, "PBEsol": 0.202, "HSE06": 0.263}, {"member": "Ti", "note": "Its own record lists a doubt.", "r²SCAN+rVV10": 0.457, "PBEsol": 0.653, "HSE06": 0.439}, {"member": "Mn", "note": "Its own record lists a doubt.", "r²SCAN+rVV10": 0.198, "HSE06": 0.096}, {"member": "Co", "r²SCAN+rVV10": 0.822, "rev-vdW-DF2": 0.846, "PBEsol": 0.936, "HSE06": 0.664}, {"member": "Ni", "note": "Its own record lists a doubt.", "r²SCAN+rVV10": 0.934, "rev-vdW-DF2": 0.847, "PBEsol": 0.929, "HSE06": 0.817}, {"member": "Cu", "r²SCAN+rVV10": 0.263, "rev-vdW-DF2": 0.17, "PBEsol": 0.294, "HSE06": 0.133}, {"member": "Mo", "note": "Its own record lists a doubt, and the adatom is only metastable on the surface.", "r²SCAN+rVV10": 0.097, "rev-vdW-DF2": 0.444, "HSE06": 0.037}, {"member": "Ru", "r²SCAN+rVV10": 1.054, "rev-vdW-DF2": 1.106, "PBEsol": 1.289, "HSE06": 0.935}, {"member": "Ag", "r²SCAN+rVV10": 0.061, "rev-vdW-DF2": 0.055, "PBEsol": 0.07, "HSE06": 0.042}, {"member": "W", "note": "Its own record lists a doubt, and the adatom is only metastable on the surface. A rearranged structure has an adsorption energy of -3.97 eV in r²SCAN+rVV10.", "r²SCAN+rVV10": 0.399, "HSE06": 0.291}, {"member": "Pt", "r²SCAN+rVV10": 0.643, "rev-vdW-DF2": 0.578, "PBEsol": 0.8, "HSE06": 0.543}, {"member": "Au", "r²SCAN+rVV10": 0.101, "rev-vdW-DF2": 0.062, "PBEsol": 0.009, "HSE06": 0.088}]}, {"quantity": "adsorption energy, in eV", "methods_and_checks": ["Plane-wave PAW in the DFT code. Sites and paths were searched on a learned potential that was corrected to each member's first method, and were converged in every semilocal one, while any hybrid's values are single points. An adsorption energy is from the clean slab and the free atom, and is negative where the atom binds. Against 26 measured adsorption energies of metal atoms, nearly all on metals, r²SCAN+rVV10's median error is 26% (0.53 eV; always guessing the measured median gives 15%), and it binds too strongly in 21. That misses our mark of 10%."], "members": [{"member": "Al", "note": "Its own record lists a doubt.", "r²SCAN+rVV10": -1.217, "rev-vdW-DF2": -1.209, "PBEsol": -1.316, "HSE06+D3(BJ)": -1.372}, {"member": "Ti", "note": "Its own record lists a doubt.", "r²SCAN+rVV10": -1.932, "PBEsol": -2.576, "HSE06+D3(BJ)": -1.919}, {"member": "Mn", "note": "Its own record lists a doubt.", "r²SCAN+rVV10": -0.719, "HSE06+D3(BJ)": -0.554}, {"member": "Co", "r²SCAN+rVV10": -2.2, "rev-vdW-DF2": -2.552, "PBEsol": -3.208, "HSE06+D3(BJ)": -1.275}, {"member": "Ni", "note": "Its own record lists a doubt.", "r²SCAN+rVV10": -3.045, "rev-vdW-DF2": -3.224, "PBEsol": -3.855, "HSE06+D3(BJ)": -2.25}, {"member": "Cu", "r²SCAN+rVV10": -1.481, "rev-vdW-DF2": -1.147, "PBEsol": -1.544, "HSE06+D3(BJ)": -1.127}, {"member": "Mo", "note": "Its own record lists a doubt, and the adatom is only metastable on the surface.", "r²SCAN+rVV10": -0.838, "rev-vdW-DF2": -1.307, "PBEsol": -1.674, "HSE06+D3(BJ)": -1.065}, {"member": "Ru", "r²SCAN+rVV10": -2.602, "rev-vdW-DF2": -2.94, "PBEsol": -3.517, "HSE06+D3(BJ)": -2.51}, {"member": "Ag", "r²SCAN+rVV10": -0.711, "rev-vdW-DF2": -0.583, "PBEsol": -0.681, "HSE06+D3(BJ)": -0.713}, {"member": "Ta", "note": "Its own record lists a doubt, and the adatom is only metastable on the surface. A rearranged structure has an adsorption energy of -4.87 eV in r²SCAN+rVV10.", "r²SCAN+rVV10": -2.847, "rev-vdW-DF2": -2.976, "PBEsol": -3.54, "HSE06+D3(BJ)": -3.016}, {"member": "W", "note": "Its own record lists a doubt, and the adatom is only metastable on the surface. A rearranged structure has an adsorption energy of -3.97 eV in r²SCAN+rVV10.", "r²SCAN+rVV10": -1.496, "HSE06+D3(BJ)": -1.63}, {"member": "Ir", "note": "Its own record lists a doubt.", "r²SCAN+rVV10": -2.888, "rev-vdW-DF2": -3.17, "PBEsol": -3.819, "HSE06+D3(BJ)": -2.819}, {"member": "Pt", "r²SCAN+rVV10": -2.901, "rev-vdW-DF2": -2.9, "PBEsol": -3.437, "HSE06+D3(BJ)": -2.824}, {"member": "Au", "r²SCAN+rVV10": -0.968, "rev-vdW-DF2": -0.831, "PBEsol": -0.922, "HSE06+D3(BJ)": -0.883}]}]}